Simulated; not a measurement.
{"formula": "MnIr3", "space_group": "C2/m", "property": "plasma frequency and Fermi velocity", "method": {"name": "r²SCAN", "program": "The DFT code and BoltzTraP2 26.3.1", "known_error": "In our tests on 28 metals, its plasma frequencies missed the measured ones by 13% in the median and were mostly too high, most of all in the magnets Fe and FeSn, at 1.7 and 2.6 times the measured."}, "notes": ["The sums over the Fermi surface are at 300 K, without spin–orbit coupling, averaged over magnetic domains. The plasma frequency is Drude's, unscreened. All electrons are taken to have one mean free path λ, which isn't calculated. Correlations that make electrons heavier are left out.", "These are the figures of the magnetic order that is given, and can change much with that order.", "The remaining notes are on the crystal's structure and ground state.", "A non-collinear magnetic order, of which none was calculated, may be lower.", "r²SCAN can give a metal moments that are too large, or that the real one lacks, and can choose the wrong order."], "caution": "Some of these results are doubtful; see the notes after them.", "structure": {"cell": {"a": 8.96, "b": 2.727, "c": 4.669, "beta": 100.55}, "sites": [["Mn", "2a", 0, 0, 0], ["Ir", "2d", 0, 0.5, 0.5], ["Ir", "4i", 0.2504, 0, 0.7487]], "relaxed_in": "r²SCAN", "starting_structure": "a calculated one from the Alexandria database"}, "values": {"plasma_frequency_eV": 3.71, "rms_fermi_velocity_1e5_m_per_s": 3.26, "resistivity_times_mean_free_path_1e-16_ohm_m2": 13.3, "lowest_plasma_frequency_eV": 2.91, "highest_plasma_frequency_eV": 4.23, "resistivity_times_mean_free_path_along_best_axis_1e-16_ohm_m2": 11.0, "resistivity_times_mean_free_path_along_worst_axis_1e-16_ohm_m2": 17.3}, "ground_state": {"method": "r²SCAN", "program": "dft", "energy_above_hull_meV_per_atom": 28, "magnetic_order": "antiferromagnetic"}, "notes_on_the_results": {"notes": ["The plasma frequency is 4.23 eV along b, 3.87 at 4° from c and 2.91 at 4° from the normal to the bc plane, with a root mean square of 3.71. On their own k-mesh, these sums have 0.70 states per eV and atom at the Fermi level.", "The resistivity times λ is 11.0 × 10⁻¹⁶ Ω m² along b, 13.0 at 2° from the normal to the ab plane and 17.3 at 2° from a, with a harmonic mean of 13.3.", "These figures aren't quite converged: between the two densest k-meshes that were used, the lowest, the middle and the highest plasma frequency differ by 0.03, 0.23 and 0.24 eV, and their root mean square by 5%.", "A check of the slopes at some points suggests that the interpolation makes the plasma frequency about 5% too low.", "The remaining notes are on the crystal's structure and ground state.", "Another structure of this formula, one built by analogy with a form of FeIr₃, in space group I4/mmm, lies 12 meV per atom below the crystal.", "In its magnetic order, a distortion shifts atoms by up to 0.02 Å, which is averaged out in the structure that is given."]}, "run_times": {"this_property": ["r²SCAN single point with band energies, 49 runs (16 atoms, 1,152 k-points, spin-polarised): from 2.1 min (bands at 320 k-points) to 8.9 min (bands at 378 k-points) on 16 vCPUs, summing to 4.3 h.", "BoltzTraP2, band interpolation and Boltzmann transport, 3 runs (16 atoms): from 7 s (20 bands, 176 irreducible k-points) to 13 s (22 bands, 1,322 irreducible k-points) on 4 vCPUs, summing to 28 s.", "BoltzTraP2, band interpolation and Boltzmann transport, 2 runs (16 atoms, 22 bands): 55 s (3,782 irreducible k-points) and 8.3 min (10,922 irreducible k-points) on 32 vCPUs (AMD EPYC).", "Together these used 74 vCPU-hours."]}}